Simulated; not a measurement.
{"formula": "Mg4Ga2N", "space_group": "I4_1/amd", "property": "orbital make-up of the electronic states", "method": {"name": "r²SCAN, with Löwdin's projections of the states", "program": "our DFT code", "known_error": "In our tests on 61 crystals, our DFT code and VASP agreed within 0.05 eV on a centre and 1 point on a share nine times in ten, but another choice of orbitals often changes a share by 10 to 60% of itself, and typically moves a centre by 0.1 eV, or by 0.3 for an early metal's d and 0.7 for a metal's p."}, "notes": ["Our DFT code projects the states on free atoms' orbitals, made orthogonal by Löwdin's method, and our own script averages over energy, so counts and shares are approximate.", "A shell's centre is the mean energy of the middle 80% of its filled states, over all its element's atoms, and its marks are the means around their 10% and 90% points. Its count includes its share of the bonds, so a formally empty shell has one too.", "What a shell has below the lowest energy that is counted, as in the 2s bands of N, O and F, is left out, so its count can be short.", "Energies are from the Fermi level, and states are counted down to −12 eV, or −17 for Ga 4s. A shell may have gaps between its marks, so its centre is a mean and needn't be a level. Weight in a distant band can pull a mark far out, and the centre too.", "Densities of states are of both spins, and are converged to about 5%, except beside narrow peaks and in dips. Those at the Fermi level are averaged over about 0.1 eV, so beside a steep edge they take in its tail.", "The rest of the states lies in shells that aren't named, such as most elements' outer s, or in no orbital, as between the atoms. Most metals' empty p shells aren't projected on, so their neighbours' counts and shares take in part of that weight."], "structure": {"origin_choice": 2, "cell": {"a": 4.225, "c": 25.279}, "sites": [["Mg", "8e", 0, 0.25, 0.1222], ["Mg", "8e", 0, 0.25, 0.7916], ["Ga", "8e", 0, 0.25, 0.2839], ["N", "4a", 0, 0.75, 0.125]], "relaxed_in": "r²SCAN", "starting_structure": "a calculated one, made by putting other elements into a structure from the Materials Project or the Crystallography Open Database and relaxing it with the learned potential PET-OMat"}, "values": {"filled_shells": {"Ga 4s": {"electrons_per_atom": 1.4, "centre_eV": -6.3, "lower_mark_eV": -9.0, "upper_mark_eV": -2.3}, "Ga 4p": {"electrons_per_atom": 3.2, "centre_eV": -2.72, "lower_mark_eV": -6.5, "upper_mark_eV": -0.6}, "N 2p": {"electrons_per_atom": 5.0, "centre_eV": -4.11, "lower_mark_eV": -5.6, "upper_mark_eV": -1.9}}, "states_at_the_fermi_level_per_eV_per_atom": 0.11, "mean_states_per_eV_per_atom_in_ranges_from_the_fermi_level": {"−1.5 to 0 eV": 0.28, "−0.3 to 0 eV": 0.14, "0 to 0.3 eV": 0.097, "0 to 1.5 eV": 0.18}, "shares_at_the_fermi_level_percent": {"Ga 4p": 71, "N 2p": 7, "Ga 4s": 5, "the rest": 17}, "states_at_the_fermi_level_per_eV_per_atom_of_its_element": {"Ga 4s": 0.02, "Ga 4p": 0.27, "N 2p": 0.052}}, "ground_state": {"method": "r²SCAN", "program": "our DFT code", "energy_above_hull_meV_per_atom": 0, "magnetic_order": "none"}, "notes_on_the_results": {"notes": ["Within 1.5 eV of the Fermi level the density of states, per eV and atom and averaged over about 0.1 eV, is highest (0.42) at +1.20 eV. Within 1.5 eV of the Fermi level it is lowest (0.076) at +0.50 eV."]}, "run_times": {"this_property": ["Our DFT code, r²SCAN single point with density of states (14 atoms, 9×9×9 k-mesh, 16×16×16 k-mesh for the density of states): 34 s on 16 vCPUs (AMD EPYC)."]}}